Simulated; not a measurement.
{"property": "XPS core-level shifts at a defect", "host": "rhombohedral LaAlO₃", "formula": "LaAlO3", "space_group": "R-3c", "defect": "a vacancy of La next to a vacancy of O", "symbol": "v_La–v_O(-1)", "charge": -1, "series": ["Core-level shifts of the host's atoms around native defects in rhombohedral LaAlO₃"], "method": "Every value is calculated by DFT, and not measured, in the plane-wave PAW program VASP 6.6.1. The cell has 160 sites, on a lattice from r²SCAN in our DFT code, with one mean-value k-point, a cutoff of 410 eV and the PAW files Al_GW, La and O. The start is the lowest state of this charge in an earlier search of many sites, shapes and spins, in r²SCAN and HSE06. Its relaxation is in the meta-GGA r²SCAN, as a closed shell. That state's bonds, charges and core levels are used to choose at most three atoms, within 5.5 Å of the defect. On that structure, r²SCAN, the screened hybrid HSE06 and the GGA PBEsol give each one's binding energy as the difference of two total energies (ΔSCF), without and with a whole core hole. Its electron leaves the cell, the valence electrons relax, and the atoms and the other core electrons are held. The hole has no spin, and there is no spin–orbit coupling. Such an energy holds a constant of the PAW file, so only its shift is given, from a reference in the same supercell. Our own code aligns each cell with the perfect one by its far atoms' core levels, and takes out the potential of a charged defect's images, as Kumagai and Oba's point charges (Phys. Rev. B 89, 195205) in the crystal's calculated static permittivity. Bader charges are from critic2, with the smooth valence density summed in the whole density's basins, so they can differ from all-electron ones. The warm-ups start from neutral atoms' density, which in a charged cell draws a harmless warning from VASP's mixer (BRMIX).", "definitions": "A positive shift is to a higher binding energy. It's that between two peaks of one sample, with one Fermi level, in the limit of few defects. A defect that moves the Fermi level also moves all the peaks together, which isn't counted. A charged defect's own potential is counted, with no screening by free carriers or by a nearby defect of the other sign. The initial-state part is from the Kohn–Sham core level in the ground state, and the screening part is the rest, which is negative where the electrons screen the hole better than at the reference. The final state is the one that an SCF with a closed shell reached, and there are no satellites, widths or intensities. Few atoms lie beside a dilute defect, so a shift doesn't show that its peak could be seen. A small v is a vacancy.", "lab_check": "This method missed its lab check, whose mark was a mean miss of 25%. On 36 shifts of a host's atom with one or two known bonds changed, r²SCAN's mean miss was 0.63 eV, or 56% of the measured shifts' mean size (59% in HSE06 and 52% in PBEsol). Of the 34 that were measured at 0.3 eV or more, it gave 33 the right sign and 1 almost no shift, but it gave the smaller shift of Si–H in silicon the wrong sign. All are lines of O, C, Si, Ge or As, so no metal's line was checked, and none was measured at a lone defect in a bulk crystal. They are of the same bond at a surface, at an interface or in a film, where its strain, screening and charge differ. Our shift was too large in 13 of the 14 where our defect was charged (mostly O–H), and too small in 15 of the 22 where it was neutral. On 6 shifts between two forms of a guest, mostly in heavily doped or implanted samples, r²SCAN's mean miss was 2.55 eV (89%), with every sign right. Most of that miss is from two shifts in SiO₂ between forms of opposite charge, which it made about 2.5 times too large.", "known_error": "In our tests in r²SCAN, a cell about twice as large moved 35 shifts at 16 charged defects by a mean 0.02 eV (1.5% of their mean size) and at most 0.08, and 12 shifts at 6 neutral ones by a mean 0.04 eV (6%) and at most 0.15, at a deep defect in silicon. A cutoff of 600 eV with harder PAW files for the light elements moved 20 shifts by a mean 0.01 eV (0.7%). Like atoms' core levels in the perfect cells differ by up to 0.04 eV, and mostly by under 0.01, so a shift of under 0.1 eV means little. Searching 61 defects again, with three times the random moves, found a lower state at 7 of their 183 stable charges (4%).", "notes": ["In our tests on a few gas molecules, the frozen core of this PAW file for Al put two Al 2p shifts a mean 0.15 eV (12%) off all-electron ΔSCF's in PySCF."], "lines": [{"line": "O 1s", "atom": "O11", "which": "the O whose bonds the defect changes most, or one of several such, which is on or near a site of its own, 2.7 Å from the nearest part of the defect", "neighbours_in_r²SCAN": "2 Al at 1.86 Å and 3 La at 2.54 to 2.65 Å", "Bader_charge_in_r²SCAN_e": -1.55, "against": "the line of O in the perfect crystal", "shift_eV": {"r²SCAN": -0.33, "HSE06": -0.35, "PBEsol": -0.32}, "agreement_between_methods": "The three methods agree on the sign. They span 0.03 eV, or 9% of their mean size.", "parts_in_r²SCAN_eV": {"initial_state": -0.43, "screening": 0.1}, "alignment_and_images_included_in_r²SCAN_eV": -0.38, "reference_sites_in_r²SCAN": [{"neighbours": "2 Al at 1.90 Å and 4 La at 2.52 to 2.85 Å", "Bader_charge_e": -1.55}]}, {"line": "Al 2p", "atom": "Al1", "which": "the Al whose bonds the defect changes most, or one of several such, which is on or near a site of its own, 2.1 Å from the nearest part of the defect", "neighbours_in_r²SCAN": "5 O at 1.78 to 1.88 Å", "Bader_charge_in_r²SCAN_e": 2.48, "against": "the line of Al in the perfect crystal", "shift_eV": {"r²SCAN": 0.01, "HSE06": 0.04, "PBEsol": 0.03}, "agreement_between_methods": "The three methods agree that it's within 0.1 eV of zero. They span 0.03 eV.", "parts_in_r²SCAN_eV": {"initial_state": 0.02, "screening": -0.01}, "alignment_and_images_included_in_r²SCAN_eV": -0.38, "reference_sites_in_r²SCAN": [{"neighbours": "6 O at 1.90 Å", "Bader_charge_e": 2.52}]}, {"line": "Al 2p", "atom": "Al20", "which": "of the Al at and around the defect, the one with the largest initial-state shift, which is on or near a site of its own, 3.2 Å from the nearest part of the defect", "neighbours_in_r²SCAN": "6 O at 1.86 to 1.95 Å", "Bader_charge_in_r²SCAN_e": 2.52, "against": "the line of Al in the perfect crystal", "shift_eV": {"r²SCAN": -0.13, "HSE06": -0.14, "PBEsol": -0.12}, "agreement_between_methods": "The three methods agree on the sign. They span 0.02 eV, or 15% of their mean size.", "parts_in_r²SCAN_eV": {"initial_state": -0.15, "screening": 0.02}, "alignment_and_images_included_in_r²SCAN_eV": -0.37, "reference_sites_in_r²SCAN": [{"neighbours": "6 O at 1.90 Å", "Bader_charge_e": 2.52}]}], "structure_in_r²SCAN": {"shape": "A 6-fold site of O is empty. A 12-fold site of La is empty. The two empty sites are 2.52 Å apart.", "largest_force_eV_per_Å": 0.03, "triplet_above_the_closed_shell_at_this_structure_and_k_point_eV": 3.97, "nearest_and_most_shifted_atoms": {"columns": "atom, x, y and z (Å from the defect's middle), Bader charge (e), and initial-state shift (eV; Al 2p, La 3d and O 1s) from its own site in the perfect crystal, or for one of the defect's own atoms from its reference", "rows": ["Al1 1.422 1.712 1.206 +2.48 +0.02", "Al2 1.422 -1.712 -1.206 +2.48 +0.02", "O3 2.682 -0.564 -1.993 -1.57 +0.14", "O4 2.681 0.564 1.993 -1.57 +0.14", "O5 2.706 2.065 -0.114 -1.57 +0.13", "O6 2.706 -2.065 0.113 -1.57 +0.13", "O7 0.137 -0.897 -2.258 -1.56 -0.08", "O8 0.137 0.899 2.259 -1.56 -0.08", "O9 0.158 2.446 0.069 -1.56 -0.06", "O10 0.158 -2.447 -0.070 -1.56 -0.06", "O11 -2.649 2.335 -0.052 -1.55 -0.43", "O12 -2.649 -2.336 0.051 -1.55 -0.43", "O13 -2.672 -0.715 -2.228 -1.55 -0.41", "O14 -2.672 0.716 2.228 -1.55 -0.41", "La15 1.357 -1.590 2.237 +2.14 -0.16", "La16 1.357 1.590 -2.238 +2.14 -0.16", "O17 -1.092 -1.614 2.274 -1.55 -0.33", "O18 -1.092 1.615 -2.276 -1.55 -0.33", "La19 4.166 0.000 0.000 +2.14 -0.33", "Al20 -3.891 -1.520 -1.071 +2.52 -0.15", "La21 -6.622 0.000 0.000 +2.14 -0.27"]}, "primitive_cell_Å": ["-2.6844 1.5498 4.3704", "-2.6844 -1.5498 -4.3704", "0.0000 -3.0997 4.3704"], "supercell_matrix": [[-1, 1, -1], [-1, 1, 3], [3, 1, -1]], "nearest_image_Å": 13.1}, "run_times": ["r²SCAN relaxation in VASP, with core levels and a triplet's single point (158 atoms): 1,092 s on 16 vCPUs (AMD EPYC).", "r²SCAN relaxation of the perfect cell in VASP, with core levels (160 atoms): 335 s on 16 vCPUs (Intel Xeon).", "r²SCAN single point in VASP, and its Bader charges in critic2, 2 runs (158 to 160 atoms): 338 to 412 s each on 16 vCPUs (AMD EPYC, Intel Xeon).", "r²SCAN single points without a core hole and with each, in VASP, from a semilocal warm-up, 3 runs (158 to 160 atoms): 584 to 1,390 s each on 16 vCPUs (AMD EPYC, Intel Xeon).", "HSE06 single point without a core hole, in VASP, from a semilocal warm-up, 2 runs (158 to 160 atoms): 1,544 to 1,939 s each on 16 vCPUs (AMD EPYC).", "HSE06 single point with a core hole, in VASP, from a semilocal warm-up, 5 runs (158 to 160 atoms): 1,308 to 2,718 s each on 16 vCPUs (AMD EPYC, Intel Xeon).", "PBEsol single points without a core hole and with each, in VASP, from a semilocal warm-up, 3 runs (158 to 160 atoms): 439 to 614 s each on 16 vCPUs (AMD EPYC).", "PBEsol single point without a core hole, in VASP, from a semilocal warm-up (160 atoms): 353 s on 16 vCPUs (AMD EPYC)."]}